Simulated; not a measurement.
{"formula": "TiV6Al2", "space_group": "C2/m", "property": "Bader charges", "method": {"name": "r²SCAN, with Bader's analysis of the density", "program": "our DFT code", "known_error": "In our tests on over 100 crystals, our DFT code's and VASP's mean charges of an element differed by 0.01 e in the median, and by about 0.3 e at most, in perchlorates, where our DFT code's match a calculation with all the electrons."}, "notes": ["Sites are numbered by element in the order of the structure's list, and are given only where an element's atoms differ by 0.05 e or more.", "A Bader charge is not an oxidation state: in a salt it's usually smaller, and in an alloy it also counts how the atoms share the space.", "Our own script averages the atoms' charges, and gives any maximum of the density on a bond between two like atoms of a non-metal or metalloid to those atoms.", "Electrons between the atoms, as in an electride, count as an atom's unless the density has a maximum there.", "The remaining notes are on the crystal's structure and ground state.", "r²SCAN can give a metal moments that are too large, or that the real one lacks, and can choose the wrong order.", "r²SCAN's large moments on V made several metals' volumes over 5% too large in our tests."], "structure": {"cell": {"a": 12.581, "b": 4.364, "c": 5.156, "beta": 112.31}, "sites": [["Ti", "2a", 0, 0, 0], ["V", "4i", 0.2328, 0, 0.1329], ["V", "4i", 0.3388, 0, 0.6796], ["V", "4i", 0.4471, 0, 0.2274], ["Al", "4i", 0.1177, 0, 0.571]], "relaxed_in": "r²SCAN", "starting_structure": "a calculated one from the Alexandria database"}, "values": {"mean_charges_e": {"Ti": 0.91, "V": -0.01, "Al": -0.42}, "charges_of_unlike_sites_e": {"V1": 0.09, "V2": -0.05, "V3": -0.08}, "mean_basin_volumes_Å3": {"Ti": 11.7, "V": 14.5, "Al": 16.1}}, "ground_state": {"method": "r²SCAN", "program": "our DFT code", "energy_above_hull_meV_per_atom": 79, "magnetic_order": "antiferromagnetic"}, "run_times": {"this_property": ["Our DFT code, r²SCAN single point with Bader charges (18 atoms, 336 k-points, spin-polarised): 60 s on 16 vCPUs (AMD EPYC)."]}}